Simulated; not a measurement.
{"formula": "CaRhPd2Ga4", "space_group": "R-3m", "property": "orbital make-up of the electronic states", "method": {"name": "r²SCAN, with Löwdin's projections of the states", "program": "our DFT code", "known_error": "In our tests on 61 crystals, our DFT code and VASP agreed within 0.05 eV on a centre and 1 point on a share nine times in ten, but another choice of orbitals often changes a share by 10 to 60% of itself, and typically moves a centre by 0.1 eV, or by 0.3 for an early metal's d and 0.7 for a metal's p."}, "notes": ["Our DFT code projects the states on free atoms' orbitals, made orthogonal by Löwdin's method, and our own script averages over energy, so counts and shares are approximate.", "A shell's centre is the mean energy of the middle 80% of its filled states, over all its element's atoms, and its marks are the means around their 10% and 90% points. Its count includes its share of the bonds, so a formally empty shell has one too.", "Energies are from the Fermi level, and states are counted down to −12 eV, or −17 for Ga 4s and Ga 4p. A shell may have gaps between its marks, so its centre is a mean and needn't be a level. Weight in a distant band can pull a mark far out, and the centre too.", "Densities of states are of both spins, and are converged to about 5%, except beside narrow peaks and in dips. Those at the Fermi level are averaged over about 0.1 eV, so beside a steep edge they take in its tail.", "The rest of the states lies in shells that aren't named, such as most elements' outer s, or in no orbital, as between the atoms. Most metals' empty p shells aren't projected on, so their neighbours' counts and shares take in part of that weight.", "The empty d shell of Ca is projected on for the shares, and not for the counts.", "The d shell of Ca is wide enough to take in part of the neighbours' states, so its weight at the Fermi level can be too high."], "structure": {"cell": {"a": 4.221, "c": 27.218}, "sites": [["Ca", "3a", 0, 0, 0], ["Rh", "3b", 0, 0, 0.5], ["Pd", "6c", 0, 0, 0.233], ["Ga", "6c", 0, 0, 0.134], ["Ga", "6c", 0, 0, 0.4034]], "relaxed_in": "r²SCAN", "starting_structure": "a calculated one from the Alexandria database"}, "values": {"filled_shells": {"Rh 4d": {"electrons_per_atom": 8.4, "centre_eV": -2.86, "lower_mark_eV": -5.5, "upper_mark_eV": -1.2}, "Pd 4d": {"electrons_per_atom": 9.3, "centre_eV": -3.7, "lower_mark_eV": -5.5, "upper_mark_eV": -2.1}, "Ga 4s": {"electrons_per_atom": 1.2, "centre_eV": -6.7, "lower_mark_eV": -9.4, "upper_mark_eV": -1.7}, "Ga 4p": {"electrons_per_atom": 2.2, "centre_eV": -3.42, "lower_mark_eV": -7.8, "upper_mark_eV": -0.6}}, "states_at_the_fermi_level_per_eV_per_atom": 0.44, "mean_states_per_eV_per_atom_in_ranges_from_the_fermi_level": {"−1.5 to 0 eV": 0.42, "−0.3 to 0 eV": 0.49, "0 to 0.3 eV": 0.35, "0 to 1.5 eV": 0.37}, "shares_at_the_fermi_level_percent": {"Ga 4p": 41, "Rh 4d": 20, "Pd 4d": 15, "Ca 3d": 9, "Ga 4s": 8, "the rest": 6}, "states_at_the_fermi_level_per_eV_per_atom_of_its_element": {"Ca 3d": 0.33, "Rh 4d": 0.7, "Pd 4d": 0.27, "Ga 4s": 0.071, "Ga 4p": 0.36}}, "ground_state": {"method": "r²SCAN", "program": "our DFT code", "energy_above_hull_meV_per_atom": 89, "magnetic_order": "none"}, "notes_on_the_results": {"notes": ["Within 1.5 eV of the Fermi level the density of states, per eV and atom and averaged over about 0.1 eV, is highest (0.60) at the lower end of that range. Within 1.5 eV of the Fermi level it is lowest (0.22) at −0.85 eV."]}, "run_times": {"this_property": ["Our DFT code, r²SCAN single point with density of states, 2 runs (8 atoms, 10×10×10 k-mesh, 18×18×18 k-mesh for the density of states): 30 to 64 s each on 16 vCPUs.", "Of these, the runs added for the analysis of the shells (methods run: r²SCAN) used 17 vCPU-minutes.", "Of these, the runs added for the analysis of the Fermi level (methods run: r²SCAN) used 8.0 vCPU-minutes.", "A calculation may also rest on runs that weren't added for it."]}}